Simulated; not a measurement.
{"molecule": "FeCp(NH2)", "what": "The cross section and rate for the ionisation of amido(cyclopentadienyl)iron by electrons, with its polarisability, in the gas", "formula": "C5H7FeN", "ligands": {"Cp": "cyclopentadienyl", "NH2": "amido"}, "about": "Each species is calculated as one molecule in vacuum, in its lowest form found. Molecules are chosen to fill series, and some have never been made.", "series": ["The ions of MCp(NH2), in the gas", "The ions of FeCpX, in the gas"], "method": {"structure": "The lowest form found of the neutral, a quintet, from starts that the learned potential OrbMol-v2 proposed. It was relaxed in ωB97X-D3(BJ), in PySCF.", "cross_section": "The binary-encounter-Bethe (BEB) model of Kim and Rudd (Phys. Rev. A 50, 3954), a formula with no fitted constant, on the binding and kinetic energies of Hartree–Fock orbitals from PySCF 2.15.1. Those are in def2-TZVP. The level with the largest share (74%) of the orbital that ωB97X-D3(BJ)'s ion lacks is moved to ωB97M-V's vertical ionisation energy, as is any that lies above that, and the others keep Hartree–Fock's energies, which are often too deep. The rates depend strongly on those levels, so they're rougher than the peak. It's the total over all the ions that a collision gives, but leaves out excitation followed by autoionisation. Orbitals of like energies are listed together. Atoms beyond Ne have that basis uncontracted, and SBKJC core potentials, after Huo and Kim (Chem. Phys. Lett. 319, 576). Ionisation from those cores is left out.", "on_G₀W₀'s_levels": "The same sum, on ωB97X-D3(BJ)'s orbitals in that basis, with their binding energies from PySCF's G₀W₀ (density-fitted, by analytic continuation), and with no level moved. Each estimates a band of the photoelectron spectrum, without spin–orbit coupling, though beyond about 20 eV a real band often breaks up into satellites. Levels that DFT puts deeper than 40 eV only keep DFT's energies, and are marked so. A level's make-up is Löwdin's, in the free atoms' orbitals. Each spin has levels of its own, which only roughly stand for the ion's multiplets.", "dipole_and_polarisability": "ωB97M-V without its VV10 term, in PySCF, with all electrons in x2c-TZVPPall and diffuse functions. The polarisability is the electronic part alone, from the dipole in small static fields."}, "checks_against_measurements": ["On 1 measured peak cross section of a transition metal's compound, BEB on Hartree–Fock's levels is off by 0.30 Å² (2.0%), but that is too few to judge. BEB on G₀W₀'s levels is off by 9.7%.", "The rates, and the cross sections away from the peak, aren't checked.", "On 23 measured first photoelectron bands of transition metals' compounds (mostly closed shells), G₀W₀ is off by a mean of 0.25 eV (2.6%) and at most 0.7 eV, which passes the limit of 5% that was set beforehand. Their deeper levels aren't checked.", "On 16 measured polarisabilities (of hydrides, halides, three metallocenes and OsO4), ωB97M-V is off by a mean of 0.31 Å³ (3.6%), which passes the limit of 6% that was set beforehand, as do its trends. It had no case like this one, so this counts as unchecked."], "doubts": ["Some of these results are doubtful; see the notes after them."], "vertical_ionisation_energy_eV": {"ωB97M-V": 7.66, "PBE0-D3(BJ)": 7.37, "r²SCAN-D4": 7.07, "B2GP-PLYP-D3(BJ)": 7.75, "CCSD(T)": 7.59}, "Hartree–Fock_orbitals_[binding_eV,kinetic_eV,electrons]": [[8.3, 45.6, 1, "moved to the ionisation energy"], [8.6, 36.7, 1], [9.1, 30.3, 2], [9.5, 39.0, 1], [9.8, 36.8, 1], [11.6, 173.7, 1], [12.3, 59.9, 1], [13.4, 43.2, 1], [14.4, 38.0, 4], [14.9, 47.7, 1], [15.0, 34.6, 2], [15.0, 38.9, 1], [15.1, 30.3, 2], [15.7, 186.1, 1], [15.8, 50.1, 1], [16.0, 34.5, 1], [17.0, 190.9, 1], [17.9, 139.4, 1], [18.4, 175.0, 2], [19.3, 25.9, 1], [19.6, 51.6, 1], [20.2, 36.8, 4], [26.3, 41.7, 4], [28.7, 50.1, 2], [32.0, 37.9, 2], [66.8, 101.8, 1], [68.5, 102.8, 2], [79.6, 104.9, 2], [81.7, 106.1, 1], [109.4, 55.7, 1], [119.8, 56.8, 1], [305.7, 435.9, 10], [421.2, 601.9, 2]], "BEB_cross_section_Å²": {"8 eV": 0.0315, "10 eV": 0.55, "12 eV": 1.53, "15 eV": 3.0, "20 eV": 6.21, "30 eV": 11.1, "50 eV": 15.3, "70 eV": 16.3, "100 eV": 16.1, "200 eV": 13.1, "500 eV": 7.97, "1000 eV": 4.91}, "its_peak": {"eV": 78, "Å²": 16.4}, "BEB_rate_coefficient_for_Maxwellian_electrons_m³_per_s": {"kT = 2 eV": {"value": 7.5e-16, "with_the_methods'_highest_and_lowest_ionisation_energies": [7.4e-16, 8.7e-16]}, "kT = 3 eV": {"value": 4.7e-15, "with_the_methods'_highest_and_lowest_ionisation_energies": [4.6e-15, 5.1e-15]}, "kT = 5 eV": {"value": 2.5e-14, "with_the_methods'_highest_and_lowest_ionisation_energies": [2.5e-14, 2.6e-14]}, "kT = 10 eV": {"value": 1.2e-13, "with_the_methods'_highest_and_lowest_ionisation_energies": [1.2e-13, 1.2e-13]}}, "on_G₀W₀'s_levels": {"G₀W₀_levels_[binding_eV,kinetic_eV,electrons,make-up]": [[7.7, 74.2, 1, "45% C 2p, 41% N 2p"], [7.8, 170.1, 1, "94% Fe 3d"], [8.3, 57.5, 1, "87% C 2p"], [8.6, 40.7, 1, "72% N 2p, 22% C 2p"], [9.0, 37.9, 1, "89% C 2p"], [9.1, 46.1, 1, "68% C 2p"], [9.2, 35.0, 1, "52% N 2p, 46% C 2p"], [10.4, 108.5, 1, "40% Fe 3d, 37% N 2p"], [10.5, 186.0, 1, "97% Fe 3d"], [11.4, 186.0, 1, "94% Fe 3d"], [11.9, 144.3, 1, "65% Fe 3d, 23% C 2p"], [12.3, 47.9, 1, "66% N 2p"], [12.3, 131.6, 1, "59% Fe 3d, 28% C 2p"], [13.0, 83.9, 1, "39% C 2p, 32% Fe 3d"], [13.2, 37.7, 3, "78% C 2p"], [13.2, 43.6, 1, "74% C 2p"], [13.7, 28.4, 1, "79% C 2p"], [13.8, 35.2, 2, "70% C 2p, 26% H 1s"], [13.9, 50.9, 1, "58% C 2p, 25% H 1s"], [13.9, 69.8, 1, "52% C 2p, 25% Fe 3d"], [14.2, 57.7, 1, "53% C 2p, 20% Fe 3d"], [15.3, 35.7, 1, "64% N 2p, 33% H 1s"], [15.5, 49.4, 1, "57% N 2p, 28% H 1s"], [17.6, 27.7, 2, "55% C 2p, 30% H 1s"], [18.0, 36.7, 4, "48% C 2p, 25% C 2s"], [22.5, 42.2, 4, "55% C 2s, 30% C 2p"], [25.1, 50.9, 2, "63% N 2s, 30% H 1s"], [27.0, 38.5, 2, "63% C 2s, 25% C 2p"], [60.9, 102.5, 3, "100% Fe 3p", "DFT's"], [65.8, 104.3, 2, "100% Fe 3p", "DFT's"], [67.1, 104.9, 1, "99% Fe 3p", "DFT's"], [96.4, 55.6, 1, "98% Fe 3s", "DFT's"], [101.4, 56.4, 1, "98% Fe 3s", "DFT's"], [279.7, 435.4, 10, "99% C 1s", "DFT's"], [390.5, 601.4, 2, "100% N 1s", "DFT's"]], "BEB_cross_section_Å²": {"8 eV": 0.0275, "10 eV": 0.652, "12 eV": 1.66, "15 eV": 3.64, "20 eV": 7.38, "30 eV": 12.9, "50 eV": 17.5, "70 eV": 18.7, "100 eV": 18.4, "200 eV": 15.2, "500 eV": 9.24, "1000 eV": 5.71}, "its_peak": {"eV": 78, "Å²": 18.7}, "BEB_rate_coefficient_for_Maxwellian_electrons_m³_per_s": {"kT = 2 eV": 8.6e-16, "kT = 3 eV": 5.4e-15, "kT = 5 eV": 2.9e-14, "kT = 10 eV": 1.4e-13}, "agreement": "Its first level, at 7.66 eV, is within 1% of ωB97M-V's vertical ionisation energy. Its peak is 14% above that on Hartree–Fock's levels, and its rate at kT = 3 eV is 16% above theirs."}, "in_ωB97M-V": {"dipole_moment_D": 0.18, "mean_polarisability_Å³": 13.4}, "atoms_in_ωB97X-D3(BJ)_Å": "Fe 0.000 0.000 0.000; C 0.095 1.955 -1.129; C -1.162 1.378 -1.471; C -1.935 1.268 -0.286; C -1.162 1.775 0.797; C 0.094 2.210 0.276; H 0.904 2.186 -1.822; H -1.471 1.065 -2.468; H -2.941 0.855 -0.215; H -1.482 1.841 1.837; H 0.898 2.677 0.845; N 0.685 -1.699 0.287; H 0.469 -2.292 1.075; H 1.379 -2.156 -0.286", "notes_on_the_results": {"doubts": ["In ωB97M-V, FeCp(NH2)⁺ at the neutral's structure is a mixture of spins (⟨S²⟩ is 4.18, against 3.75 for a pure quartet), and no energy is corrected for that."]}, "run_times": ["ωB97X-D3(BJ) relaxations of a neutral species, with its vibrations, and its single points in four functionals and with spin–orbit coupling, and its ions at that structure, its Hartree–Fock orbitals and its dipole in small fields, in PySCF (14 atoms): 1,368 s on 8 vCPUs (AMD EPYC).", "ωB97X-D3(BJ) single points of a neutral and its cation, with the neutral's Hartree–Fock orbitals and G0W0 levels, in PySCF (14 atoms): 237 s on 4 vCPUs (Intel Xeon)."]}